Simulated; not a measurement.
{"formula": "Ho", "space_group": "P6_3/mmc", "property": "the elastic constants, and the bulk, shear and Young's moduli", "method": {"name": "small strains, starting from the crystal as relaxed in BEEF-vdW", "program": "VASP 6.6.1", "run_in": "BEEF-vdW", "as_run": ["VASP strained the relaxed crystal, in BEEF-vdW."], "in_general": "The cell is strained slightly along each independent direction, its atoms are relaxed, and the elastic constants are read from the stresses, in the ground state's own method and magnetic order. The moduli are Hill's means for a dense polycrystal at 0 K. They say how a perfect crystal gives at first, and nothing of when it yields or breaks. Our DFT code, VASP or ABINIT gives the forces and stresses, and our own scripts fit the constants to them. Outside our DFT code they also relax the atoms, and they correct VASP's stress for its cutoff.", "caveats": ["Our PAW files hold the 4f electrons of Ho in the core, as those of a trivalent ion, so its 4f moments and levels are left out unless a method treats that shell by name."]}, "notes": ["VASP strained the relaxed crystal, in BEEF-vdW."], "values": {"bulk_modulus_in_GPa": 45, "shear_modulus_in_GPa": 28, "Young's_modulus_in_GPa": 70}, "structure": {"cell": {"a": 3.592, "c": 5.587}, "sites": [["Ho", "2c", "1/3", "2/3", 0.25]], "relaxed_in": "BEEF-vdW", "starting_structure": "a measured one from the Crystallography Open Database"}, "notes_on_the_results": {"notes": ["Elastic constants in GPa (atoms relaxed under strains of about 2%, x along a and y in the plane of a and b): C₁₁ = 81.1, C₁₂ = 25.3, C₁₃ = 25.0, C₃₃ = 90.5, C₄₄ = 27.5.", "A polycrystal, by Hill's mean: bulk modulus 44.7 GPa, shear modulus 28.4 GPa, Young's modulus 70.2 GPa, Poisson's ratio 0.24."]}, "run_times": {"this_calculation": ["The learned potential PET-OMat, finite-difference Hessian to precondition DFT's relaxation, 4 runs (2 atoms): 1 to 8 s each on 4 vCPUs (AMD EPYC), summing to 16 s.", "VASP, BEEF-vdW relaxation in a fixed cell for the elastic constants, 4 runs (2 atoms, 7,935 k-points): from 78 s (1 step) to 7.6 min (3 steps) on 16 vCPUs, summing to 18 min.", "Together these used 4.8 vCPU-hours."]}}